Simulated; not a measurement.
{"molecule": "MoCpF", "what": "How (cyclopentadienyl)fluoromolybdenum ionises, takes up an electron and breaks into ions, in the gas", "formula": "C5H5FMo", "ligands": {"Cp": "cyclopentadienyl"}, "about": "Each species is calculated as one molecule in vacuum, in its lowest form found. Molecules are chosen to fill series, and some have never been made.", "series": ["The ions of MCpF, in the gas", "The ions of MoFX, in the gas", "The ions of MoCpX, in the gas", "The ions of MoCpₙF, in the gas", "The ions of MoCp₂₋ₙFₙ, in the gas", "The ions of MoCpFₙ, in the gas", "Ions by the loss of Cp from MCpF, in the gas", "Ions by the loss of X from MoFX, in the gas", "Ions by the loss of Cp from MoCpX, in the gas", "Ions by the loss of Cp from MoCpFₙ, in the gas", "Ions by the loss of F from MCpF, in the gas", "Ions by the loss of F from MoFX, in the gas", "Ions by the loss of X from MoCpX, in the gas", "Ions by the loss of F from MoCpₙF, in the gas"], "method": {"program": "PySCF 2.15.1, with density fitting. Our own code converges most of its orbitals, by direct minimisation, moves the atoms, and does some of its sums in a faster order.", "structures": "Relaxed in ωB97X-D3(BJ) and def2-TZVP (def2-SVP on C and H past 12 atoms), with core potentials beyond Kr, and with diffuse s and p functions for an anion. Differences of its forces gave the harmonic vibrations. Hirshfeld's charges and spins rest on spherical, spin-restricted Hartree–Fock atoms in their ground configurations, with fractional fillings.", "search": "A neutral's shapes, conformers and spins were searched with the learned potential OrbMol-v2, and then with DFT. Each ion was relaxed in its likely spins, first in def2-SVP, from the neutral's structure, from forms that the potential proposed and, with up to 8 atoms, from stretched and bent ones. It's the lowest form that any start reached, even if its bonds changed. Other isomers weren't searched for, and may lie lower.", "energies": "Differences of single points on those structures, with all electrons and scalar relativity (X2C), in x2c-TZVPPall with diffuse s, p and d functions (on H, x2c-TZVPall with a diffuse s). Each electronic state is the lowest found in ωB97X-D3(BJ), and the other methods start from it. Open shells are unrestricted, and so is a singlet where that was found to lower it. The main method is ωB97M-V, whose VV10 term is added after convergence, and B2GP-PLYP is a double hybrid. Each species has the spin that is lowest in ωB97M-V, unless all three other functionals put another lower. PBE0, and r²SCAN more so, tend to spread a hole or an extra electron too widely, which makes such ions too stable. An anion counts only if it holds its electron, in ωB97M-V and at its own structure, since the energy of one that doesn't depends on the basis.", "CCSD(T)": "On BHandHLYP's determinant of the same state, in x2c-QZVPPall with diffuse s to f functions (on H, x2c-TZVPPall with diffuse s and p). The empty orbitals are cut to the natural ones with fillings over about 10⁻⁴, and MP2 adds the rest. The valence is correlated, with the outer core of groups 1 to 12 and the filled d shell of groups 13 and 14. It isn't extrapolated to a complete basis.", "shared_terms": "Every method's value includes the same spin–orbit shift, from two-component X2C with Boettger's screening, in a split-valence basis, with 30% exact and 70% non-collinear Slater exchange, whose spin part is scaled where a transition metal's spin would otherwise change. In tests that scaling itself lowered a state by up to 0.14 eV (2% of an ionisation energy), and which states had it isn't recorded. The shift can also miss much of a degenerate level's lowering, which matters most in small radicals of heavy metals. Adiabatic values and thresholds are for 0 K, with the same unscaled zero-point energies. Vertical ones have none. An affinity is positive where the anion lies below the neutral.", "neutrals_whose_search_was_refined_in_PBE0-D3(BJ)_in_dft": ["MoF", "Cp"]}, "checks_against_measurements": ["On 24 measured vertical ionisation energies of transition metals' compounds (d⁰ and d¹⁰ halides and oxides, metallocenes and two carbonyls), ωB97M-V is off by a mean of 0.22 eV (2.3%), which passes the limit of 5% that was set beforehand, as do its trends. It had no case like this one, so this counts as unchecked.", "On 23 measured adiabatic ionisation energies of transition metals' compounds (small oxides, carbonyls, Cp compounds and three monofluorides), ωB97M-V is off by a mean of 0.22 eV (2.9%), which passes the limit of 5% that was set beforehand, as do its trends. It had no case like this one, so this counts as unchecked.", "On 36 measured adiabatic electron affinities of transition metals' compounds (mostly oxides and carbonyls, with only two halides), ωB97M-V is off by a mean of 0.20 eV (9.8%), which passes the limit of 12% that was set beforehand, as do its trends. It had no case like this one, so this counts as unchecked.", "On 14 measured vertical detachment energies (two thirds of them of metal halides' closed-shell anions), ωB97M-V is off by a mean of 0.13 eV (2.7%), but that is too few to judge. It gave no value for 1 more. Its mean signed error is -2.0%, and its largest is 0.22 eV. Its differences between related molecules are 17% off, and 5 of the 5 that are clearly not zero have the right sign. The other methods' mean errors are PBE0-D3(BJ) 11.1% on 14, r²SCAN-D4 15.0% on 14, B2GP-PLYP-D3(BJ) 5.4% on 14, CCSD(T) 1.2% on 14.", "On 16 measured thresholds of dissociative ionisation (of halomethanes, three hydrides and three carbonyls), ωB97M-V is off by a mean of 0.25 eV (2.1%), which passes the limit of 3% that was set beforehand, as do its trends. It had no case like this one, so this counts as unchecked.", "Vertical affinities and the other thresholds have no check of their own."], "check_of_the_search": "120 of these molecules, of up to 25 atoms, were drawn at random and calculated again from other starts, with twice the search. Of 63 main-group ones, 59 kept their ionisation energies and adiabatic affinity within 0.05 eV (about 0.5% of an ionisation energy), and in 1 a value changed by over 0.2 eV or only one search found the ion. Of 57 with a transition metal, 54 kept their ionisation energies and adiabatic affinity within 0.05 eV (about 0.5% of an ionisation energy), and in none a value changed by over 0.2 eV or only one search found the ion.", "check_in_a_second_code": "Psi4 1.11 repeated ωB97M-V's single points for 56 small molecules drawn at random, from its own first guess and with no search for the electronic state. Of 99 adiabatic ionisation energies and affinities, 88 agree within 0.02 eV (about 0.2% of an ionisation energy, or 1% of an affinity), and 9 differ by over 0.1 eV. In 8 of those Psi4's total energies are the higher, as they would be if it stopped in a higher state. The median difference is 0.3 meV. ", "doubts": ["Some of these results are doubtful; see the notes after them."], "ionisation": {"vertical_ionisation_energy": {"eV": {"ωB97M-V": 6.82, "PBE0-D3(BJ)": 6.71, "r²SCAN-D4": 6.69, "B2GP-PLYP-D3(BJ)": 6.8, "CCSD(T)": 6.83}, "agreement": "They agree on its sign, and span 0.14 eV (2% of ωB97M-V's).", "of_which_eV": {"spin–orbit": 0.0}}, "adiabatic_ionisation_energy": {"eV": {"ωB97M-V": 6.69, "PBE0-D3(BJ)": 6.58, "r²SCAN-D4": 6.55, "B2GP-PLYP-D3(BJ)": 6.66, "CCSD(T)": 6.69}, "agreement": "They agree on its sign, and span 0.14 eV (2% of ωB97M-V's).", "of_which_eV": {"zero-point": 0.05, "spin–orbit": 0.0}}, "the_ion's_relaxation_from_the_neutral's_structure_in_ωB97M-V_eV": -0.18, "the_orbital_that_is_emptied_in_ωB97M-V": {"percent_on": {"Mo 4d": 85, "C 2p": 14}, "rms_radius_Å": 1.4, "without_that_electron_it_is_a": "quartet"}}, "attachment": {"vertical_electron_affinity": {"eV": {"ωB97M-V": 0.45, "PBE0-D3(BJ)": 0.34, "r²SCAN-D4": 0.37, "B2GP-PLYP-D3(BJ)": 0.22, "CCSD(T)": 0.63}, "agreement": "They agree on its sign, and span 0.41 eV (91% of ωB97M-V's).", "of_which_eV": {"spin–orbit": 0.0}}, "adiabatic_electron_affinity": {"eV": {"ωB97M-V": 0.54, "PBE0-D3(BJ)": 0.39, "r²SCAN-D4": 0.43, "B2GP-PLYP-D3(BJ)": 0.61, "CCSD(T)": 0.7}, "agreement": "They agree on its sign, and span 0.31 eV (57% of ωB97M-V's).", "of_which_eV": {"zero-point": 0.04, "spin–orbit": 0.0}}, "anion's_vertical_detachment_energy": {"eV": {"ωB97M-V": 0.53, "PBE0-D3(BJ)": 0.4, "r²SCAN-D4": 0.44, "B2GP-PLYP-D3(BJ)": 0.61, "CCSD(T)": 0.7}, "agreement": "They agree on its sign, and span 0.30 eV (57% of ωB97M-V's).", "of_which_eV": {"spin–orbit": 0.0}}, "the_ion's_relaxation_from_the_neutral's_structure_in_ωB97M-V_eV": -0.04, "the_extra_electron's_orbital_in_the_relaxed_anion_in_ωB97M-V": {"percent_on": {"Mo 4d": 53, "Mo 5s": 39}, "rms_radius_Å": 1.9, "without_that_electron_it_is_a": "triplet"}}, "breaking": {"a_threshold_is": "The least energy that an electron has to bring, for two parts at rest in their lowest forms. An ion can appear later than that, since no barrier or rate of breaking is calculated, and attachment happens only at the molecule's resonances, which aren't calculated either. A negative threshold means that the step gives out energy. To break a bond into neutrals or an ion pair, an electron usually has to excite the molecule first, which can take several eV more than the energy given. Only the breaks that are listed were calculated, and another, such as one within a ligand or the loss of H2 or HX, may need less.", "breaks": [{"parts": [{"species": "MoF", "name": "molybdenum monofluoride", "spins": {"MoF": "sextet", "MoF⁺": "quintet", "MoF⁻": "quintet"}, "in_ωB97M-V_eV": {"adiabatic ionisation energy": 7.86, "adiabatic electron affinity": 0.88}}, {"species": "Cp", "name": "cyclopentadienyl radical", "spins": {"Cp": "doublet", "Cp⁺": "triplet", "Cp⁻": "singlet"}, "in_ωB97M-V_eV": {"adiabatic ionisation energy": 8.32, "adiabatic electron affinity": 1.78}}], "thresholds": [{"bond dissociation energy at 0 K": "MoCpF → MoF + Cp", "eV": {"ωB97M-V": 4.02, "PBE0-D3(BJ)": 3.91, "r²SCAN-D4": 3.75, "B2GP-PLYP-D3(BJ)": 4.28, "CCSD(T)": 4.17}, "agreement": "They agree on its sign, and span 0.53 eV (13% of ωB97M-V's).", "of_which_eV": {"zero-point": -0.16, "spin–orbit": 0.01}}, {"dissociative ionisation": "e⁻ + MoCpF → MoF⁺ + Cp + 2 e⁻", "eV": {"ωB97M-V": 11.88, "PBE0-D3(BJ)": 11.96, "r²SCAN-D4": 12.01, "B2GP-PLYP-D3(BJ)": 12.18, "CCSD(T)": 12.18}, "agreement": "They agree on its sign, and span 0.30 eV (3% of ωB97M-V's).", "of_which_eV": {"zero-point": -0.15, "spin–orbit": 0.0}, "dissociation_energy_of_MoCpF⁺_into_these_in_ωB97M-V_eV": 5.19}, {"dissociative ionisation": "e⁻ + MoCpF → MoF + Cp⁺ + 2 e⁻", "eV": {"ωB97M-V": 12.33, "PBE0-D3(BJ)": 12.16, "r²SCAN-D4": 11.94, "B2GP-PLYP-D3(BJ)": 12.46, "CCSD(T)": 12.57}, "agreement": "They agree on its sign, and span 0.63 eV (5% of ωB97M-V's).", "of_which_eV": {"zero-point": -0.08, "spin–orbit": 0.01}, "dissociation_energy_of_MoCpF⁺_into_these_in_ωB97M-V_eV": 5.64}, {"dissociative attachment": "e⁻ + MoCpF → MoF⁻ + Cp", "eV": {"ωB97M-V": 3.14, "PBE0-D3(BJ)": 3.27, "r²SCAN-D4": 3.13, "B2GP-PLYP-D3(BJ)": 3.49, "CCSD(T)": 3.23}, "agreement": "They agree on its sign, and span 0.36 eV (11% of ωB97M-V's).", "of_which_eV": {"zero-point": -0.16, "spin–orbit": 0.01}, "dissociation_energy_of_MoCpF⁻_into_these_in_ωB97M-V_eV": 3.67}, {"dissociative attachment": "e⁻ + MoCpF → MoF + Cp⁻", "eV": {"ωB97M-V": 2.23, "PBE0-D3(BJ)": 2.18, "r²SCAN-D4": 2.06, "B2GP-PLYP-D3(BJ)": 2.44, "CCSD(T)": 2.36}, "agreement": "They agree on its sign, and span 0.38 eV (17% of ωB97M-V's).", "of_which_eV": {"zero-point": -0.15, "spin–orbit": 0.01}, "dissociation_energy_of_MoCpF⁻_into_these_in_ωB97M-V_eV": 2.77}, {"ion pair": "e⁻ + MoCpF → MoF⁺ + Cp⁻ + e⁻", "eV": {"ωB97M-V": 10.1, "PBE0-D3(BJ)": 10.23, "r²SCAN-D4": 10.32, "B2GP-PLYP-D3(BJ)": 10.34, "CCSD(T)": 10.37}, "agreement": "They agree on its sign, and span 0.27 eV (3% of ωB97M-V's).", "of_which_eV": {"zero-point": -0.15, "spin–orbit": 0.0}}]}, {"parts": [{"species": "MoCp", "name": "(cyclopentadienyl)molybdenum", "spins": {"MoCp": "sextet", "MoCp⁺": "triplet", "MoCp⁻": "septet"}, "in_ωB97M-V_eV": {"adiabatic ionisation energy": 5.75, "adiabatic electron affinity": 0.94}}, {"species": "F", "name": "fluorine atom", "spins": {"F": "doublet", "F⁺": "triplet", "F⁻": "singlet"}, "in_ωB97M-V_eV": {"adiabatic ionisation energy": 17.43, "adiabatic electron affinity": 3.34}}], "thresholds": [{"bond dissociation energy at 0 K": "MoCpF → MoCp + F", "eV": {"ωB97M-V": 6.5, "PBE0-D3(BJ)": 6.38, "r²SCAN-D4": 6.48, "B2GP-PLYP-D3(BJ)": 6.63, "CCSD(T)": 6.58}, "agreement": "They agree on its sign, and span 0.25 eV (4% of ωB97M-V's).", "of_which_eV": {"zero-point": -0.08, "spin–orbit": -0.01}}, {"dissociative ionisation": "e⁻ + MoCpF → MoCp⁺ + F + 2 e⁻", "eV": {"ωB97M-V": 12.25, "PBE0-D3(BJ)": 12.17, "r²SCAN-D4": 12.41, "B2GP-PLYP-D3(BJ)": 12.26, "CCSD(T)": 12.35}, "agreement": "They agree on its sign, and span 0.24 eV (2% of ωB97M-V's).", "of_which_eV": {"zero-point": -0.05, "spin–orbit": -0.01}, "dissociation_energy_of_MoCpF⁺_into_these_in_ωB97M-V_eV": 5.56}, {"dissociative ionisation": "e⁻ + MoCpF → MoCp + F⁺ + 2 e⁻", "eV": {"ωB97M-V": 23.93, "PBE0-D3(BJ)": 23.81, "r²SCAN-D4": 24.0, "B2GP-PLYP-D3(BJ)": 24.0, "CCSD(T)": 23.91}, "agreement": "They agree on its sign, and span 0.19 eV (1% of ωB97M-V's).", "of_which_eV": {"zero-point": -0.08, "spin–orbit": -0.01}, "dissociation_energy_of_MoCpF⁺_into_these_in_ωB97M-V_eV": 17.24}, {"dissociative attachment": "e⁻ + MoCpF → MoCp⁻ + F", "eV": {"ωB97M-V": 5.56, "PBE0-D3(BJ)": 5.41, "r²SCAN-D4": 5.41, "B2GP-PLYP-D3(BJ)": 5.68, "CCSD(T)": 5.46}, "agreement": "They agree on its sign, and span 0.27 eV (5% of ωB97M-V's).", "of_which_eV": {"zero-point": -0.1, "spin–orbit": 0.0}, "dissociation_energy_of_MoCpF⁻_into_these_in_ωB97M-V_eV": 6.09}, {"dissociative attachment": "e⁻ + MoCpF → MoCp + F⁻", "eV": {"ωB97M-V": 3.17, "PBE0-D3(BJ)": 3.16, "r²SCAN-D4": 3.19, "B2GP-PLYP-D3(BJ)": 3.28, "CCSD(T)": 3.24}, "agreement": "They agree on its sign, and span 0.12 eV (4% of ωB97M-V's).", "of_which_eV": {"zero-point": -0.08, "spin–orbit": -0.01}, "dissociation_energy_of_MoCpF⁻_into_these_in_ωB97M-V_eV": 3.7}, {"ion pair": "e⁻ + MoCpF → MoCp⁺ + F⁻ + e⁻", "eV": {"ωB97M-V": 8.91, "PBE0-D3(BJ)": 8.95, "r²SCAN-D4": 9.12, "B2GP-PLYP-D3(BJ)": 8.91, "CCSD(T)": 9.01}, "agreement": "They agree on its sign, and span 0.21 eV (2% of ωB97M-V's).", "of_which_eV": {"zero-point": -0.05, "spin–orbit": -0.01}}]}], "notes": ["In ωB97M-V the lowest dissociative ionisation here is e⁻ + MoCpF → MoF⁺ + Cp + 2 e⁻, at 11.88 eV. Another is lower in r²SCAN-D4.", "In ωB97M-V the lowest dissociative attachment here is e⁻ + MoCpF → MoF + Cp⁻, at 2.23 eV. It's the lowest in the other methods too."]}, "structures": [{"species": "MoCpF", "spin": "triplet", "⟨S²⟩_in_ωB97M-V": 2.01, "spins_relaxed": ["singlet", "triplet", "quintet"], "electronic_energies_of_other_low_spins_over_this_one_eV": {"singlet": {"ωB97M-V": 0.18, "PBE0-D3(BJ)": 0.2, "r²SCAN-D4": 0.22, "B2GP-PLYP-D3(BJ)": 0.2, "note": "This is a mixture of spins (⟨S²⟩ is 0.90 in ωB97M-V), so the pure singlet's gap may differ much. It's probably about twice as large."}}, "starts_relaxed": {"by the learned potential": 78, "by DFT": 3}, "in_ωB97X-D3(BJ)": {"parts": [{"part": "Mo", "count": 1, "Hirshfeld_charge_e": 0.5, "Hirshfeld_spin": 1.74}, {"part": "Cp", "count": 1, "distances_Å": {"Mo–C": [2.17, 2.173, 2.254, 2.258, 2.311]}, "Hirshfeld_charge_e": -0.19, "Hirshfeld_spin": 0.22}, {"part": "F", "count": 1, "distances_Å": {"Mo–F": 1.895}, "Hirshfeld_charge_e": -0.31, "Hirshfeld_spin": 0.04}], "angles_degrees": {"Cp–Mo–F": [174]}, "zero_point_energy_eV": 2.332, "atoms_Å": "Mo 0.000 0.000 0.000; C 1.230 0.211 1.775; C 2.004 -0.416 0.730; C 2.167 0.549 -0.318; C 1.518 1.741 0.072; C 0.936 1.547 1.345; H 0.986 -0.216 2.735; H 2.443 -1.401 0.761; H 2.680 0.389 -1.254; H 1.412 2.626 -0.539; H 0.356 2.278 1.890; F -1.560 -0.883 -0.612"}}, {"species": "MoCpF⁺", "spin": "quartet", "⟨S²⟩_in_ωB97M-V": 3.77, "spins_relaxed": ["doublet", "quartet"], "electronic_energies_of_other_low_spins_over_this_one_eV": {"doublet": {"ωB97M-V": 0.21, "PBE0-D3(BJ)": 0.35, "r²SCAN-D4": 0.37, "B2GP-PLYP-D3(BJ)": 0.35, "note": "This is a mixture of spins (⟨S²⟩ is 0.93 in ωB97M-V), so the pure doublet's gap may differ much."}}, "starts_relaxed": {"by the learned potential": 36, "by DFT": 4}, "in_ωB97X-D3(BJ)": {"parts": [{"part": "Mo", "count": 1, "Hirshfeld_charge_e": 0.88, "Hirshfeld_spin": 2.73}, {"part": "Cp", "count": 1, "distances_Å": {"Mo–C": [2.282, 2.282, 2.286, 2.287, 2.289]}, "Hirshfeld_charge_e": 0.36, "Hirshfeld_spin": 0.21}, {"part": "F", "count": 1, "distances_Å": {"Mo–F": 1.852}, "Hirshfeld_charge_e": -0.23, "Hirshfeld_spin": 0.05}], "angles_degrees": {"Cp–Mo–F": [178]}, "zero_point_energy_eV": 2.383, "atoms_Å": "Mo 0.000 0.000 0.000; C 1.959 -0.417 1.094; C 2.270 0.240 -0.126; C 1.694 1.538 -0.086; C 1.027 1.683 1.159; C 1.190 0.476 1.889; H 2.235 -1.428 1.360; H 2.823 -0.184 -0.953; H 1.731 2.274 -0.877; H 0.467 2.550 1.482; H 0.778 0.263 2.866; F -1.552 -0.716 -0.713"}}, {"species": "MoCpF⁻", "spin": "doublet", "⟨S²⟩_in_ωB97M-V": 0.76, "spins_relaxed": ["doublet", "quartet", "sextet"], "starts_relaxed": {"by the learned potential": 54, "by DFT": 6}, "in_ωB97X-D3(BJ)": {"parts": [{"part": "Mo", "count": 1, "Hirshfeld_charge_e": 0.06, "Hirshfeld_spin": 0.87}, {"part": "Cp", "count": 1, "distances_Å": {"Mo–C": [2.18, 2.181, 2.273, 2.276, 2.332]}, "Hirshfeld_charge_e": -0.67, "Hirshfeld_spin": 0.13}, {"part": "F", "count": 1, "distances_Å": {"Mo–F": 1.953}, "Hirshfeld_charge_e": -0.39, "Hirshfeld_spin": 0.0}], "angles_degrees": {"Cp–Mo–F": [174]}, "zero_point_energy_eV": 2.287, "atoms_Å": "Mo 0.000 0.000 0.000; C 1.243 0.209 1.779; C 2.014 -0.417 0.727; C 2.184 0.556 -0.312; C 1.542 1.747 0.086; C 0.960 1.551 1.357; H 1.022 -0.209 2.750; H 2.476 -1.393 0.763; H 2.704 0.407 -1.248; H 1.436 2.635 -0.521; H 0.392 2.288 1.907; F -1.607 -0.916 -0.627"}}], "notes_on_the_results": {"doubts": ["CCSD(T) is unsure, since its triples move it by 0.64 eV for e⁻ + MoCpF → MoF + Cp⁺ + 2 e⁻ (and over 0.6 eV for 1 more threshold).", "In the reference determinant of B2GP-PLYP-D3(BJ), MoCpF⁻ is a mixture of spins (⟨S²⟩ is 0.96, against 0.75 for a pure doublet), which makes B2GP-PLYP-D3(BJ) less sure.", "The methods disagree on the spin of MoF⁻: the septet is lower in r²SCAN-D4, by up to 0.07 eV. The relaxed MoF⁻ is taken as the quintet in every method.", "In the reference determinant of B2GP-PLYP-D3(BJ), MoCpF⁻ at the neutral's structure is a mixture of spins (⟨S²⟩ is 1.42, against 0.75 for a pure doublet), which makes B2GP-PLYP-D3(BJ) less sure.", "In B2GP-PLYP-D3(BJ), MoCpF⁻ at the neutral's structure slid away from the electronic state that it started in."]}, "run_times": ["search over shapes, conformers and spins, with the learned potential OrbMol-v2, 2 runs (11 to 12 atoms): 61 to 68 s each on 4 vCPUs (AMD EPYC, Intel Xeon).", "ωB97X-D3(BJ) relaxations of a neutral species, with its vibrations, and its single points in four functionals and with spin–orbit coupling, and its ions at that structure, its Hartree–Fock orbitals and its dipole in small fields, in PySCF, 2 runs (11 to 12 atoms): 1,781 to 2,185 s each on 8 vCPUs (AMD EPYC, Intel Xeon).", "CCSD(T) in a quadruple-zeta basis, in PySCF, 12 runs (11 to 12 atoms): 1,171 to 10,396 s each on 16 vCPUs (AMD EPYC, Intel Xeon).", "search over the ions' shapes, conformers and spins, with the learned potential OrbMol-v2, 3 runs (10 to 12 atoms): 28 to 69 s each on 4 vCPUs (AMD EPYC, Intel Xeon).", "ωB97X-D3(BJ) relaxations of a cation, with its vibrations, and its single points in four functionals and with spin–orbit coupling, in PySCF, 2 runs (11 to 12 atoms): 1,300 to 1,416 s each on 8 vCPUs (AMD EPYC).", "ωB97X-D3(BJ) relaxations of an anion, with its vibrations, and its single points in four functionals and with spin–orbit coupling, in PySCF, 2 runs (11 to 12 atoms): 2,554 to 2,725 s each on 8 vCPUs (AMD EPYC).", "ωB97X-D3(BJ) relaxations of a neutral species, with its vibrations, and its single points in four functionals and with spin–orbit coupling, and its ions at that structure, its Hartree–Fock orbitals and its dipole in small fields, in PySCF, 3 runs (1 to 10 atoms): 14 to 519 s each on 4 vCPUs (AMD EPYC).", "CCSD(T) in a quadruple-zeta basis, in PySCF, 6 runs (2 to 10 atoms): 30 to 487 s each on 8 vCPUs (AMD EPYC, Intel Xeon).", "ωB97X-D3(BJ) relaxations of a cation, with its vibrations, and its single points in four functionals and with spin–orbit coupling, in PySCF, 3 runs (1 to 10 atoms): 10 to 537 s each on 4 vCPUs (AMD EPYC).", "ωB97X-D3(BJ) relaxations of an anion, with its vibrations, and its single points in four functionals and with spin–orbit coupling, in PySCF, 3 runs (1 to 10 atoms): 13 to 441 s each on 4 vCPUs (AMD EPYC).", "CCSD(T) in a quadruple-zeta basis, in PySCF, 3 runs (1 atoms): 7 to 8 s each on 4 vCPUs (AMD EPYC)."]}